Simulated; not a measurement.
{"formula": "Rb3WH7", "space_group": "Fmm2", "property": "electric field gradients and quadrupole couplings", "method": {"name": "r²SCAN", "program": "dft", "known_error": "In our tests on 74 crystals, none a known magnet or with a U, 83 quadrupole couplings lay typically 10% from the measured ones, but small ones can be far off, and in four salts with nearly degenerate d orbitals Fe's Mössbauer splittings were mostly 1.6 to 3 times too large."}, "notes": ["The gradients are for atoms at rest. Vzz is the tensor's principal value of largest size. A coupling is the size of eQVzz/h, for the isotope's tabulated quadrupole moment Q (Stone, IAEA, INDC(NDS)-0833, 2021). A site's number counts its element's sites in the structure's order.", "Spin–orbit coupling is left out, which can move the gradients at and beside W. In our tests it moved some heavy elements' by next to nothing, and Bi's in Bi₂Se₃ by over half.", "We haven't compared a gradient at W with measurement, so the known error doesn't cover it.", "The gradients are those of the magnetic state, whose order, uneven filling of the orbitals or slight distortion can give a site a gradient or an asymmetry that the structure's symmetry forbids. Where it makes a site's atoms differ, the largest is given. An NQR line leaves out the hyperfine field of that order, which would split it.", "Our tests had no ²H.", "The remaining notes are on the crystal's structure and ground state.", "The magnetic orders were compared without spin–orbit coupling, which is strong on W, and can change which is lowest.", "r²SCAN can choose the wrong magnetic order, or give one to a crystal that really has none."], "caution": "Some of these results are doubtful; see the notes after them.", "values": {"sites": {"Rb1": {"Vzz_1e21_V_per_m2": -1.78, "asymmetry": 0.85, "Vzz_axis": "along c (towards a neighbouring H)", "isotope": "87Rb", "quadrupole_coupling_size_MHz": 5.74, "highest_NQR_line_MHz": 3.2}, "Rb2": {"Vzz_1e21_V_per_m2": -3.77, "asymmetry": 0.18, "Vzz_axis": "at 21° to the line to its nearest atom, an H", "isotope": "87Rb", "quadrupole_coupling_size_MHz": 12.2, "highest_NQR_line_MHz": 6.12}, "W": {"Vzz_1e21_V_per_m2": 19.1, "asymmetry": 0.09}, "H1": {"Vzz_1e21_V_per_m2": 0.96, "asymmetry": 0.04, "isotope": "2H", "quadrupole_coupling_size_MHz": 0.066, "highest_NQR_line_MHz": 0.05}, "H2": {"Vzz_1e21_V_per_m2": 0.84, "asymmetry": 0.01, "isotope": "2H", "quadrupole_coupling_size_MHz": 0.058, "highest_NQR_line_MHz": 0.044}, "H3": {"Vzz_1e21_V_per_m2": 0.99, "asymmetry": 0.14, "isotope": "2H", "quadrupole_coupling_size_MHz": 0.068, "highest_NQR_line_MHz": 0.054}, "H4": {"Vzz_1e21_V_per_m2": 0.97, "asymmetry": 0.07, "isotope": "2H", "quadrupole_coupling_size_MHz": 0.067, "highest_NQR_line_MHz": 0.052}}}, "structure": {"cell": {"a": 8.974, "b": 9.329, "c": 8.738}, "sites": [["Rb", "4a", 0, 0, 0], ["Rb", "8b", 0.25, 0.25, 0.2327], ["W", "4a", 0, 0, 0.4771], ["H", "4a", 0, 0, 0.6846], ["H", "8c", 0, 0.1991, 0.4762], ["H", "8d", 0.1131, 0, 0.3107], ["H", "8d", 0.1923, 0, 0.5354]], "relaxed_in": "r²SCAN", "starting_structure": "a calculated one from the Alexandria database"}, "ground_state": {"method": "r²SCAN", "program": "dft", "energy_above_hull_meV_per_atom": 59, "magnetic_order": "antiferromagnetic"}, "notes_on_the_results": {"notes": ["Where the asymmetry is near 1, Vzz's sign and axis say little.", "The remaining notes are on the crystal's structure and ground state.", "Without a U, the gap in r²SCAN of a compound with moments on an open d shell can be several times too narrow."]}, "run_times": {"this_property": ["r²SCAN single point with electric field gradients (22 atoms, 108 k-points, spin-polarised): 28 s on 16 vCPUs (AMD EPYC)."]}}